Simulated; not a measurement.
{"formula": "MgTe", "space_group": "P6_3mc", "property": "point defect", "of": {"defect": "O on Te's site"}, "method": {"name": "DD-RSH-CAM supercell at one k-point, with the atoms held where r²SCAN+rVV10 left them after a search in PBEsol, and corrected for its size", "program": "VASP 6.6.1, with our DFT code for the band gap and the permittivities, and pydefect 0.10.1 for the correction", "known_error": "This sort of defect wasn't checked systematically, but donors' levels deeper than 0.1 eV were 0.4 eV from measured ones on average, and anion vacancies' 0.2 eV."}, "notes": ["Charges from +2 to −2 were calculated, in a supercell of 48 atoms whose images lie 11.8 Å apart. There, at one mean-value k-point, away from Γ, VASP relaxed 14 defect structures with PBEsol, and then, with r²SCAN+rVV10, the best at each charge that the defect held. A relaxation stops, often at its first step in the second functional, once it is predicted to gain under 4 meV more in the first or 8 meV in the second, and that gain is counted. One that runs out of steps may have up to 50 meV left. The size correction (after Kumagai and Oba) uses a static permittivity of 7.1 to 7.5 by axis.", "An electron that might trap itself beside it wasn't sought.", "The remaining notes are on the crystal's structure and ground state.", "The gap in r²SCAN+rVV10 is typically 20 to 30% too narrow, by our tests.", "With spin–orbit coupling a gap in r²SCAN+rVV10 is usually too narrow, so it needn't be nearer the real one than the gap without."], "caution": "Some of these results are doubtful; see the notes after them.", "values": {"stable_charges": null, "transition_levels": null}, "structure": {"cell": {"a": 4.559, "c": 7.426}, "sites": [["Mg", "2b", "1/3", "2/3", 0], ["Te", "2b", "1/3", "2/3", 0.3762]], "relaxed_in": "r²SCAN+rVV10", "starting_structure": "a measured one from the Crystallography Open Database"}, "ground_state": {"method": "r²SCAN+rVV10", "program": "our DFT code", "energy_above_hull_meV_per_atom": 0, "magnetic_order": "none"}, "notes_on_the_results": {"notes": ["VASP then ran DD-RSH-CAM on five of the defect's structures and on the perfect cell, with the atoms held. Those are the states that were stable in r²SCAN or might become so, and the hybrid hasn't tested any other charge. The valence-band top is the perfect cell's highest level, moved by r²SCAN's step from its k-point to the true top, and the gap of 4.1 eV is DD-RSH-CAM's by our DFT code. These values leave out spin–orbit coupling, which narrows the ground state's gap by 0.26 eV. DD-RSH-CAM's share of exact exchange falls from 100% at short range to 20% at long range, which is the inverse of the crystal's electronic permittivity, and is half way between at 0.4 Å.", "Its levels in DD-RSH-CAM aren't settled, since at a charge of +1 a carrier has a wide orbital, which in so small a cell gains up to 0.3 eV too much by exchange with itself.", "Counting from the valence-band top, the study from r²SCAN+rVV10's energies, in HSE06's gap of 3.4 eV, has (+1/0) at 0.14 eV; (0/−1) at 2.99 eV. That puts (+1/0) 3.24 eV and (0/−1) 0.38 eV below HSE06's conduction-band bottom. That study's energy at a charge of +1 isn't plain r²SCAN's, whose self-interaction tends to spread a carrier. The trapped hole's energy is taken from its orbital, as calculated in the same structure without that carrier.", "These further numbers aren't settled. By DD-RSH-CAM's own states, at +2, +1, 0, −1 and −2, (+1/0) lies 0.17 eV above the valence-band top, (0/−1) lies 0.77 eV below the conduction-band bottom and (−1/−2) lies 0.23 eV below the conduction-band bottom. The energy of so spread a hole depends on the cell. At its one k-point, the perfect crystal's highest filled level lies 0.11 eV below the valence-band top, and the hole gains up to 0.31 eV by exchange with itself."]}, "run_times": {"this_property": ["Our DFT code, r²SCAN DFPT permittivity and Born charges with their ground state (4 atoms, 75 k-points, 600-point k-mesh for the field's response in a reduced basis): 2.5 min on 4 vCPUs (Intel Xeon).", "Our DFT code, RPA@r²SCAN dielectric matrix at one q-point with its ground state (4 atoms, 2×2×2 k-mesh, 1,200 empty bands, 150 eV screening cutoff): 8 s on 16 vCPUs (AMD EPYC).", "Our DFT code, DD-RSH-CAM single point (4 atoms, 48 k-points): 7 s on 16 vCPUs (AMD EPYC).", "Our DFT code, DD-RSH-CAM's screened stand-in single point with band energies (4 atoms, 48 k-points, bands at 3 k-points): 31 s on 16 vCPUs (Intel Xeon).", "Our DFT code, r²SCAN single point, 2 runs (4 atoms): 2 s (75 k-points) and 3 s (320 k-points) on 4 vCPUs (AMD EPYC).", "Our DFT code, r²SCAN single point with band energies, 3 runs (4 atoms): from 2 s (75 k-points, bands at 3 k-points) to 5 s (75 k-points, bands at 60 k-points) on 4 vCPUs (AMD EPYC), summing to 10 s.", "Our DFT code, HSE06 single point with band energies (4 atoms, 48 k-points, bands at 3 k-points): 14 s on 16 vCPUs (Intel Xeon).", "Our DFT code, r²SCAN DFPT Γ-point phonons, permittivity and Born charges with their ground state (4 atoms, 75 k-points, 600-point k-mesh for the field's response in a reduced basis): 68 s on 4 vCPUs (AMD EPYC).", "pydefect, finite-size charge corrections, 23 runs: 2 to 3 s each on 4 vCPUs, summing to 54 s.", "Its runs, timed or not, include those on the perfect crystal, and the semilocal search for the defect's structures."]}}